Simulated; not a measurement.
{"step": "CH3N(CH2)CHCHN(CH2)CH3* → CH3N(CH2)CHCN(CH2)CH3* + H*", "face": "δ-Ni₂Si(100)", "about": "Part of a network of reactions for the thermal atomic layer deposition of Ni2Si on itself. The slab was cut from the crystal at rev-vdW-DF2's lattice (a = 5.016, b = 3.715, c = 7.040 Å), and is 6.9 Å thick, with its lowest 44% of atoms held and Ni outermost. In rev-vdW-DF2 it had the lowest surface energy, by only 1 to 3%, of 57 endings of 9 low-index faces that aren't polar, each in its smallest cell, at chemical potentials midway between those of the film's equilibria with its two neighbouring solids. In rev-vdW-DF2's tests of this slab with Cl, CO and an adatom, a finer k-mesh than the energies' moved an energy of adsorption by up to 0.007 eV (0.5%), a wider cell (where the site was the same) by 0.009 eV (0.7%), and more held layers by 0.07 eV (5.0%), where the percentages are of those energies' mean size. The film is taken to be this form of the crystal, though it may grow in another, or be amorphous.", "method": "Plane-wave PAW DFT in our DFT code. rev-vdW-DF2 made the structures and vibrations, from starts that learned potentials proposed, and r²SCAN+rVV10, optB88-vdW and RPBE are single points on those structures. optB88-vdW is close kin to rev-vdW-DF2, so their agreement shows little, and RPBE has no dispersion, so it binds large fragments too weakly. A star marks what is adsorbed. Each fragment is alone in its cell on a clean face, where a film that grows is crowded and rough. Energies are electronic, with no zero-point energy unless they say so. The slab is Ni48Si24, with its lowest 32 atoms held, in a cell of 1.05 nm² by 25 Å, with a dipole correction. Its k-mesh is 2×2 shifted for structures and 3×3 for energies, which are extrapolated from a Gaussian smearing of 0.2 eV. Each energy had a search for lower electronic states. rev-vdW-DF2's also tested for a magnet, and the other methods have spin only where it found one. Wavenumbers are with the slab held still, so by the reduced mass the stretch of a bond to one of its atoms is too low, by up to about half where that atom is much the lighter. Reactants and products are each at their lowest found, and apart, from runs that aren't among those timed here. Atoms count as bonded within 1.22 times the sum of their covalent radii plus 0.1 Å, and hollows of different stacking aren't told apart.", "search": "The learned potential PET-MAD began 18 scans and 40 guesses with the bonds half made, and refined the lowest, which it also tried at 24 other places. Another learned potential climbed from 32 copies of the lowest tops. DFT tried 2 of the lowest paths, and a lower one may exist. Moves between sites and conformers are taken to be faster than the step. One calculator jumped between all these structures, which is the likely cause of any warning on its trajectory's energy.", "known_errors": ["Against 15 barriers of small molecules on Ru, Rh, Ir and NiAl, derived from measurements (three are those of functionals that match molecular beams, one of them RPBE), the mean absolute error was 0.41 eV (46% of the mean size) in rev-vdW-DF2, 0.50 (55%) in r²SCAN+rVV10, 0.35 (39%) in optB88-vdW and 0.16 (18%) in RPBE. On average rev-vdW-DF2 put the 7 from the gas 0.56 eV (77%) too low, the 5 splittings on the surface 0.29 eV (31%) too low and the 3 recombinations 0.28 eV (22%) too high. In rev-vdW-DF2, 29 differences between them of over 0.2 eV (0.87 on average) were 58% off, and 86% had the right sign. So rev-vdW-DF2 missed our pass mark (0.2 eV and 25%, with differences under 50% off and 85% right in sign). RPBE met it. Trends between faces are barely tested. No measured case had a halogen, a precursor or a large ligand, or was on Mo or a silicide.", "A random 162 steps were searched again on PET-MAD alone, about three times as hard and from another seed. In rev-vdW-DF2 its top was over 0.1 eV lower (about 14% of a typical barrier) in 24, and that much higher in 11. Only 10 of the lower ones were converged saddles that lead to the products, and those were at most 0.5 eV lower.", "As a test of the program alone, VASP made r²SCAN+rVV10 single points on the same structures for 1099 steps of smaller fragments without spin. Its barriers differed from our DFT code's by a mean 0.004 eV (0.6% of their mean size), and by at most 0.03."], "outcome": "The top is a saddle that was converged on DFT's forces, with a negative curvature along its mode. DFT relaxations from its two sides gave the structures before and after it. Those could stop at 0.05 eV/Å, so either may be a shelf and no true minimum.", "top_above_the_reactants_eV": {"rev-vdW-DF2": 1.31, "r²SCAN+rVV10": 1.38, "optB88-vdW": 1.39, "RPBE": 1.42, "range": "0.11 eV, 8% of their mean size (0.08 eV without RPBE)"}, "reaction_energy_eV": {"rev-vdW-DF2": 0.94, "r²SCAN+rVV10": 1.02, "optB88-vdW": 1.01, "RPBE": 0.97, "range": "0.08 eV, 8% of their mean size (0.08 eV without RPBE)", "signs": "agree"}, "rates": {"about": "By transition-state theory, at kT/h over the highest in free energy of the top and the two sides, with no tunnelling, diffusion or count of equivalent paths. Where two fragments meet, a constant is per site, and is to be multiplied by both coverages. The adsorbate's atoms vibrate harmonically on a rigid slab, with imaginary modes and those under 50 cm⁻¹ raised to that, which understates the entropy of what is loosely bound.", "°C": [200, 300, 400], "forward": {"rev-vdW-DF2_zero_point_change_to_the_top_eV": -0.19, "rev-vdW-DF2_prefactor_over_the_top_at_300_°C_per_s": "2.1e+13", "log10_rate_constant_per_s": {"rev-vdW-DF2": [1.3, 3.5, 5.0], "r²SCAN+rVV10": [0.5, 2.8, 4.5], "optB88-vdW": [0.4, 2.8, 4.4], "RPBE": [0.0, 2.4, 4.1], "range": [1.3, 1.1, 0.9], "range_without_RPBE": [0.9, 0.7, 0.6]}}, "backward": {"rev-vdW-DF2_zero_point_change_to_the_top_eV": 0.0, "rev-vdW-DF2_prefactor_over_the_top_at_300_°C_per_s": "5.1e+12", "log10_rate_constant_per_s": {"rev-vdW-DF2": [8.8, 9.5, 10.0], "r²SCAN+rVV10": [8.8, 9.5, 10.0], "optB88-vdW": [8.7, 9.4, 9.9], "RPBE": [7.9, 8.8, 9.4], "range": [0.9, 0.7, 0.6], "range_without_RPBE": [0.1, 0.1, 0.1]}}}, "in_rev-vdW-DF2": {"apart": {"CH3N(CH2)CHCHN(CH2)CH3*": "C to 1 Ni (×4)", "CH3N(CH2)CHCN(CH2)CH3*": "C to 1 Ni (×3); C to 2 Ni", "H*": "H to 2 Ni"}, "along_the_path": {"before": {"eV_against_the_top_on_the_structures_mesh": -0.95, "parting_C11–H12_Å": 1.09, "bonded": "C to 1 Ni (×4)"}, "top": {"eV_against_the_top_on_the_structures_mesh": 0.0, "parting_C11–H12_Å": 1.75, "bonded": "C to 1 Ni (×3); C to 2 Ni; H to 1 Ni"}, "after": {"eV_against_the_top_on_the_structures_mesh": -0.32, "parting_C11–H12_Å": 2.75, "bonded": "C to 1 Ni (×3); C to 2 Ni; H to 1 Ni and 1 Si"}}, "at_the_top": {"bonds_to_the_slab_Å": {"C1–Ni(s)": [2.06], "C9–Ni(s)": [2.2], "C11–Ni(s)": [1.9, 2.19], "H12–Ni(s)": [1.5], "C14–Ni(s)": [2.01]}, "own_bonds_Å": {"C1–N4": 1.41, "N4–C5": 1.45, "N4–C9": 1.39, "C9–C11": 1.44, "C11–N13": 1.38, "N13–C14": 1.43, "N13–C17": 1.46}, "bader_charge_e": -0.26, "bader_charges_e": {"C1": 0.21, "N4": -1.07, "C5": 0.33, "C9": 0.33, "C11": 0.24, "N13": -1.07, "C14": 0.2, "C17": 0.32}, "work_function_eV": {"clean": 4.95, "with_it": 3.67}, "d_band_centre_of_the_bonded_atoms_when_clean_eV": -1.41, "largest_move_of_a_slab_atom_Å": 0.49, "wavenumbers_cm-1": "674i 66 85 100 106 134 148 158 211 254 293 314 341 377 423 466 490 495 544 587 608 620 651 741 829 853 927 950 1057 1061 1073 1078 1083 1109 1190 1235 1270 1312 1338 1373 1386 1397 1408 1416 1428 1433 1446 1453 1849 2742 2917 2949 2955 2980 2982 3023 3043 3052 3057 3062", "structure_Å": "C1 0.00 0.00 1.90; H2 -1.07 -0.19 2.04; H3 0.64 -0.66 2.50; N4 0.34 1.34 2.17; C5 1.75 1.59 2.42; H6 1.91 2.62 2.75; H7 2.12 0.89 3.18; H8 2.33 1.43 1.48; C9 -0.42 2.47 1.89; H10 -0.02 3.35 2.40; C11 -1.80 2.47 1.49; H12 -2.66 0.95 1.47; N13 -2.69 3.34 2.09; C14 -4.08 3.26 1.81; H15 -4.40 2.21 1.85; H16 -4.64 3.89 2.53; C17 -2.19 4.54 2.77; H18 -3.04 5.18 3.01; H19 -1.51 5.10 2.10; H20 -1.66 4.28 3.69; Ni(s) 0.35 -0.95 0.10; Ni(s) -0.59 3.14 -0.20; Ni(s) -2.33 1.34 0.06; Ni(s) -4.83 3.88 0.05"}}, "run_times": ["a search for a fragment's poses with the learned potential PET-MAD (92 atoms): 580 s on 16 vCPUs (AMD EPYC).", "a search for a step's saddles with the learned potential PET-MAD (92 atoms): 651 s on 16 vCPUs (AMD EPYC).", "rev-vdW-DF2 search for a saddle and its ends in our DFT code, with the learned potential PET-MAD choosing the steps (92 atoms): 598 s on 16 vCPUs (AMD EPYC).", "rev-vdW-DF2 relaxation of a slab in our DFT code (72 atoms): 23 s on 16 vCPUs (AMD EPYC).", "rev-vdW-DF2 single point on a slab in our DFT code, with a search for lower electronic states, 3 runs (72 to 92 atoms): 17 to 742 s each on 16 vCPUs (AMD EPYC, Intel Xeon).", "r²SCAN+rVV10 single point on a slab in our DFT code, with a search for lower electronic states, 2 runs (72 to 92 atoms): 100 to 633 s each on 16 vCPUs (AMD EPYC, Intel Xeon).", "optB88-vdW single point on a slab in our DFT code, with a search for lower electronic states, 2 runs (72 to 92 atoms): 37 to 48 s each on 16 vCPUs (AMD EPYC).", "RPBE single point on a slab in our DFT code, with a search for lower electronic states, 2 runs (72 to 92 atoms): 30 to 38 s each on 16 vCPUs (AMD EPYC).", "searches for saddles and their ends with a learned potential, and not DFT (92 atoms): 23 s on one shared H100.", "rev-vdW-DF2 force constants of an adsorbate by finite differences in our DFT code, 4 runs (92 atoms): 398 to 1,374 s each on 16 vCPUs (AMD EPYC, Intel Xeon)."]}